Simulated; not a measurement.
{"formula": "K2BaUSe4", "space_group": "P2/m", "property": "relaxed structure and formation energy", "method": {"name": "r²SCAN+rVV10", "program": "dft", "known_error": "On compounds of Pa to Cm in our tests, with or without rVV10, it missed over 50 measured formation enthalpies by 0.07 to 0.08 eV per atom and 147 volumes by 2.2% on average. Its competing phases and elements may have used any of our builds. Put on one zero, their energies agreed within 0.13 meV per atom in nine of ten, but about one magnetic run in fifty ended in another state."}, "notes": ["A learned potential took the relaxation's first steps, and DFT finished it. No distortion of lower symmetry was looked for, except any that an order of spins or orbitals brings, so the crystal may be unstable against one.", "The hull is built from a list of measured and predicted phases of these elements, in the same method. Most of those were relaxed by a learned potential and then loosely by DFT, which in a few left the potential's cell as it was.", "In our tests the cohesive energies of Th to Cm missed by up to 1 eV per atom.", "A label such as K1 counts that element's sites, in the structure's order.", "The formation energy is relative to bcc K, bcc Ba, α-U and trigonal Se.", "Our list of phases has no other structure of this formula, so none was compared.", "A partly filled 5f shell has several states in r²SCAN, and a calculation can end in one that is up to 0.1 eV per atom above the lowest, with another gap and another ranking of the magnetic orders.", "The moments on uranium are the spins alone, without the orbital moment, which opposes the spin and is usually as large or larger. The real moments on uranium, and their order, may be quite different, or they may vanish.", "Uranium has no stable isotope, so this crystal is radioactive.", "r²SCAN+rVV10 can choose the wrong magnetic order, or give one to a crystal that really has none."], "caution": "Some of these results are doubtful; see the notes after them.", "values": {"formation_energy_eV_per_atom": -1.772, "energy_above_hull_meV_per_atom": 32, "cohesive_energy_eV_per_atom": 4.38, "band_gap_eV": 0.53, "gap_is_direct": false, "least_direct_gap_eV": 0.74, "density_g_per_cm3": 4.91, "volume_Å3_per_atom": 32.55, "magnetic_order": "ferromagnetic", "kind_of_order_is_decided_in_this_method": false, "net_moment_μB_per_formula_unit": 2.0, "dimensions_of_bonding": 3, "is_polar": false, "nearest_neighbours_Å": {"U–Se": 2.8, "Ba–Se": 3.2, "K–Se": 3.23}, "neighbours": {"K1": "6 Se (4 at 3.45 and 2 at 3.60 Å) [KSe₆ octahedron, angles 80 to 100°]", "K2": "6 Se at 3.23 Å [KSe₆ octahedron, angles 78 to 102°]", "Ba": "6 Se (4 at 3.20 and 2 at 3.21 Å) [BaSe₆ octahedron, angles 79 to 101°]", "U": "6 Se (2 at 2.80 and 4 at 2.94 Å) [USe₆ octahedron, angles 82 to 98°]", "Se1": "1 U at 2.80 Å, 2 Ba at 3.20 Å and 3 K (2 at 3.23 and 1 at 3.60 Å)", "Se2": "2 U at 2.94 Å, 1 Ba at 3.21 Å and 3 K (1 at 3.23 and 2 at 3.45 Å)"}, "lowest_mixture_of_other_formulas": [{"formula": "K2USe3", "space_group": "C2/m", "share_of_atoms": 0.75, "formation_energy_eV_per_atom": -1.606, "structure_is_by_analogy": true}, {"formula": "BaSe", "space_group": "Fm-3m", "share_of_atoms": 0.25, "formation_energy_eV_per_atom": -2.395, "structure_is_from": "the Materials Project"}], "energy_above_that_mixture_meV_per_atom": 32}, "structure": {"cell": {"a": 7.842, "b": 4.426, "c": 7.922, "beta": 108.72}, "sites": [["K", "1a", 0, 0, 0], ["K", "1e", 0.5, 0.5, 0], ["Ba", "1f", 0, 0.5, 0.5], ["U", "1g", 0.5, 0, 0.5], ["Se", "2m", 0.2794, 0, 0.7167], ["Se", "2n", 0.2883, 0.5, 0.2893]], "relaxed_in": "r²SCAN+rVV10", "before_relaxation": {"source": "a calculated one from the Alexandria database", "space_group": "P2/m", "cell": {"a": 7.912, "b": 4.446, "c": 8.078, "beta": 108.62}, "sites": [["K", "1a", 0, 0, 0], ["K", "1e", 0.5, 0.5, 0], ["Ba", "1f", 0, 0.5, 0.5], ["U", "1g", 0.5, 0, 0.5], ["Se", "2m", 0.2802, 0, 0.7142], ["Se", "2n", 0.2926, 0.5, 0.2945]]}}, "notes_on_the_results": {"notes": ["Another state ties with parallel spins, which are shown by convention.", "Through its 6 Se, Ba shares edges with 2 Ba and 4 U. Through its 6 Se, U shares edges with 4 Ba and 2 U. That count leaves out K.", "The magnetic order is undecided, since the lowest states are too close to rank with confidence.", "The magnetic order is in doubt, since the runs that ranked the orders may have filled the orbitals differently.", "The band gap is indirect, from Γ to the zone-boundary point k = (0, 0.5, 0.5). Both edges of the gap belong to the majority spin. The least direct gap within one spin lies at the zone-boundary point k = (0.5, 0, −0.5). r²SCAN puts the filled 5f levels of uranium too high and the empty ones too low, so the real gap may be much wider than r²SCAN's. Here k is in the reciprocal axes of the conventional cell.", "Its bands and formation energy have no values with spin–orbit coupling, since the further runs for that didn't find the crystal's gap again, even without the coupling. In r²SCAN+rVV10 their gaps are 0.47 eV with it and none without it, on their own k-mesh."]}, "run_times": {"relaxation_and_ground_state": ["The learned potential PET-OMat, first guess at the structure, which DFT may not use (8 atoms): 8 s on 4 vCPUs (AMD EPYC).", "r²SCAN+rVV10 single point, 7 runs (8 atoms): from 17 s (36 k-points, spin-polarised) to 45 s (60 k-points, spin-polarised, light settings) on 4 vCPUs (Intel Xeon), summing to 3.6 min.", "r²SCAN+rVV10 single point, 10 runs (spin-polarised): from 10 s (16 atoms, 24 k-points, light settings) to 40 s (16 atoms, 84 k-points) on 16 vCPUs, summing to 2.8 min.", "r²SCAN+rVV10 relaxation, 3 runs (spin-polarised): from 2.2 min (8 atoms, 144 k-points, 5 steps) to 5.7 min (16 atoms, 40 k-points, 2 steps) on 16 vCPUs, summing to 12 min.", "r²SCAN+rVV10 single point, 2 runs (16 atoms, 84 k-points, spin-polarised): 4.0 to 7.5 min each on 16 vCPUs.", "r²SCAN+rVV10 single point with band energies, 3 runs (8 atoms, spin-polarised): from 15 s (54 k-points, bands at 18 k-points) to 41 s (144 k-points, bands at 162 k-points) on 16 vCPUs (Intel Xeon), summing to 83 s.", "r²SCAN+rVV10+SOC single point with band energies, 2 runs (8 atoms, 54 k-points): 16 s (bands at 18 k-points) and 28 s (with a search for the band edges over many further k-points) on 16 vCPUs.", "Together these used 7.7 vCPU-hours."]}}